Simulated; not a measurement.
{"formula": "YInGa2I6", "space_group": "R3", "property": "Bader charges", "method": {"name": "r²SCAN+rVV10, with Bader's analysis of the density", "program": "our DFT code", "known_error": "In our tests on over 100 crystals, our DFT code's and VASP's mean charges of an element differed by 0.01 e in the median, and by about 0.3 e at most, in perchlorates, where our DFT code's match a calculation with all the electrons."}, "notes": ["A Bader charge is not an oxidation state: in a salt it's usually smaller, and in an alloy it also counts how the atoms share the space.", "Our own script averages the atoms' charges, and gives any maximum of the density on a bond between two like atoms of a non-metal or metalloid to those atoms.", "The values leave out spin–orbit coupling.", "The remaining notes are on the crystal's structure and ground state.", "The gap of a halide in r²SCAN+rVV10 is typically 25 to 35% too narrow, by our tests."], "values": {"mean_charges_e": {"Y": 1.96, "In": 0.67, "Ga": 0.56, "I": -0.63}, "mean_basin_volumes_Å3": {"Y": 16.1, "In": 32.2, "Ga": 24.0, "I": 50.9}}, "structure": {"cell": {"a": 7.993, "c": 22.159}, "sites": [["Y", "3a", 0, 0, 0], ["In", "3a", 0, 0, 0.4926], ["Ga", "3a", 0, 0, 0.1835], ["Ga", "3a", 0, 0, 0.6727], ["I", "9b", 0.0207, 0.3518, 0.5917], ["I", "9b", 0.043, 0.6915, 0.7507]], "relaxed_in": "r²SCAN+rVV10", "starting_structure": "a calculated one from the Alexandria database"}, "ground_state": {"method": "r²SCAN+rVV10", "program": "our DFT code", "energy_above_hull_meV_per_atom": 102, "magnetic_order": "none"}, "run_times": {"this_property": ["Our DFT code, r²SCAN+rVV10 single point with Bader charges (10 atoms, 100 k-points): 65 s on 4 vCPUs (Intel Xeon)."]}}